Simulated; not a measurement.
{"formula": "ZnSb2F8", "space_group": "C2/m", "property": "refractive index and optical absorption", "method": {"name": "r²SCAN+rVV10 by independent particles, moved to HSE06's gap, without excitons, local fields, phonons or spin–orbit coupling", "program": "dft", "known_error": "In our tests on 54 crystals with direct gaps over 1.2 eV, it missed the refractive index measured below the gap by 3% on average, while Abbe numbers were about a quarter too high, and absorption near the edge was often only half the measured."}, "notes": ["Local fields would lower the index and the absorption most for light polarised perpendicular to its layers. In our tests on four layered semiconductors, that index less the one within the layers was 0.2 to 0.6 too high, so a large birefringence may be half the real one, and a small one many times too small or of the wrong sign. If p, d or f levels of Sb form a band edge, spin–orbit coupling mixes them, which can brighten a weak or forbidden transition, though not one that parity forbids, and can shrink the spread between polarisations.", "The onsets rest on HSE06's gap, which is too narrow in such halides, and leave out excitons, which lower a real edge and so take back part of that error. In our tests on five, that gap lay from 1.5 eV under the measured edge of absorption to 0.3 above it.", "Coordinates of k are in the reciprocal axes of the conventional cell.", "The remaining notes are on the crystal's structure and ground state.", "The gap of a halide in r²SCAN+rVV10 is typically 25 to 35% too narrow, by our tests."], "values": {"refractive_index_at_long_wavelengths": 1.69, "electronic_permittivity": 2.85, "refractive_index_at_589_nm": 1.71, "refractive_index_at_589_nm_by_polarisation": {"at 5° from c": 1.66, "nearly perpendicular to the bc plane": 1.74, "along b": 1.74}, "birefringence_at_long_wavelengths": 0.074, "birefringence_at_589_nm": 0.08, "abbe_number": 37, "onset_of_direct_absorption_at_1_per_μm_eV": 5.85, "onset_above_band_gap_eV": 0.07, "onset_of_direct_absorption_at_10_per_μm_eV": 6.18, "direct_absorption_at_589_nm_per_μm": 0, "efficiency_of_an_ideal_solar_cell_0.5_μm_thick_by_direct_absorption_percent": 0.0}, "structure": {"cell": {"a": 9.212, "b": 6.92, "c": 5.092, "beta": 107.15}, "sites": [["Zn", "2a", 0, 0, 0], ["Sb", "4i", 0.337, 0, 0.688], ["F", "4i", 0.1293, 0, 0.7305], ["F", "4i", 0.3919, 0, 0.0964], ["F", "8j", 0.142, 0.1985, 0.229]], "relaxed_in": "r²SCAN+rVV10", "starting_structure": "a calculated one from the Alexandria database"}, "ground_state": {"method": "r²SCAN+rVV10", "program": "dft", "energy_above_hull_meV_per_atom": 24, "magnetic_order": "none"}, "notes_on_the_results": {"notes": ["Every transition is moved up by 1.00 eV, which makes the least direct gap 5.85 eV, as in HSE06. The band gap in HSE06 is 5.77 eV, and without phonons nothing is absorbed between the two.", "The transition across r²SCAN+rVV10's least direct gap, at a point near k = (0.01, 0.48, 0.01), is weak: its Kane energy 2|p|²/m is 0.91 eV, as a mean over polarisations. The first transition at that point whose mean Kane energy is 1 eV or more lies 0.92 eV higher.", "Some polarisation reaches 1 per μm at 5.85 eV, and at 6.02 eV all of them do, a spread of 0.18 eV. The first polarisation lies at 5° from a and the last perpendicular to the ab plane, 83° apart.", "Up to 13 eV, the mean ε₂, smoothed, has peaks of 4.0 at 6.7 eV, 3.8 at 7.6 eV and 3.2 at 8.9 eV."]}, "run_times": {"this_property": ["HSE06 single point with band energies (11 atoms, 36 k-points, bands at 7 k-points): 14 s on 16 vCPUs (AMD EPYC).", "r²SCAN+rVV10 single point with independent-particle optics, 2 runs (11 atoms, 120 k-points): 20 s (1 k-point for the optics, 22 empty bands) and 3.1 min (34 empty bands) on 4 vCPUs (AMD EPYC).", "Together these used 18 vCPU-minutes."]}}